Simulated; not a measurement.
{"formula": "Mn2TiS4", "space_group": "Imma", "property": "electric field gradients and quadrupole couplings", "method": {"name": "r²SCAN", "program": "dft", "known_error": "In our tests on 74 crystals, none a known magnet or with a U, 83 quadrupole couplings lay typically 10% from the measured ones, but small ones can be far off, and in four salts with nearly degenerate d orbitals Fe's Mössbauer splittings were mostly 1.6 to 3 times too large."}, "notes": ["The gradients are for atoms at rest. Vzz is the tensor's principal value of largest size. A coupling is the size of eQVzz/h, for the isotope's tabulated quadrupole moment Q (Stone, IAEA, INDC(NDS)-0833, 2021). A site's number counts its element's sites in the structure's order.", "The gradients are those of the magnetic state, whose order, uneven filling of the orbitals or slight distortion can give a site a gradient or an asymmetry that the structure's symmetry forbids. Where it makes a site's atoms differ, the largest is given. An NQR line leaves out the hyperfine field of that order, which would split it.", "The remaining notes are on the crystal's structure and ground state.", "Without a U, r²SCAN can turn an insulating sulfide or selenide with moments into a metal, as r²SCAN did GaV₄S₈ in our tests, though most such metals had no gap in HSE06 either.", "r²SCAN can give a metal moments that are too large, or that the real one lacks, and can choose the wrong order."], "caution": "Some of these results are doubtful; see the notes after them.", "values": {"sites": {"Mn1": {"Vzz_1e21_V_per_m2": 2.23, "asymmetry": 0.21, "Vzz_axis": "at 86° to its shortest bond (to S)", "isotope": "55Mn", "quadrupole_coupling_size_MHz": 17.8, "highest_NQR_line_MHz": 5.3}, "Mn2": {"Vzz_1e21_V_per_m2": 0.89, "asymmetry": 0.93, "Vzz_axis": "along b", "isotope": "55Mn", "quadrupole_coupling_size_MHz": 7.07, "highest_NQR_line_MHz": 1.89}, "Ti": {"Vzz_1e21_V_per_m2": 1.14, "asymmetry": 0.22, "isotope": "49Ti", "quadrupole_coupling_size_MHz": 6.81, "highest_NQR_line_MHz": 1.45}, "S1": {"Vzz_1e21_V_per_m2": -1.54, "asymmetry": 0.97, "isotope": "33S", "quadrupole_coupling_size_MHz": 2.58, "highest_NQR_line_MHz": 1.48}, "S2": {"Vzz_1e21_V_per_m2": -0.84, "asymmetry": 0.98, "isotope": "33S", "quadrupole_coupling_size_MHz": 1.41, "highest_NQR_line_MHz": 0.807}}}, "structure": {"cell": {"a": 7.146, "b": 7.213, "c": 10.526}, "sites": [["Mn", "4a", 0, 0, 0], ["Mn", "4e", 0, 0.25, 0.6155], ["Ti", "4c", 0.25, 0.25, 0.25], ["S", "8h", 0, 0.0156, 0.248], ["S", "8i", 0.2353, 0.25, 0.018]], "relaxed_in": "r²SCAN", "starting_structure": "a calculated one from the Alexandria database"}, "ground_state": {"method": "r²SCAN", "program": "dft", "energy_above_hull_meV_per_atom": 37, "magnetic_order": "ferrimagnetic"}, "notes_on_the_results": {"notes": ["By Löwdin's projections, Mn1's d orbitals hold 5.35 electrons, and dxy + dx²−y² − (dxz + dyz)/2 − dz² is −0.01, with z along the axis of Vzz; Mn2's d orbitals hold 5.38 electrons, and dxy + dx²−y² − (dxz + dyz)/2 − dz² is 0.00, with z along the axis of Vzz. These counts move charge from anions to cations, so they compare only between sites with like neighbours, and to about 0.03 electron. A positive imbalance makes Vzz more positive, but uneven p orbitals, which aren't counted, often outweigh it.", "At Ti, S1 and S2, a coarser mesh of k-points may change the gradient by up to a quarter, or by 0.04 × 10²¹ V/m² where it is small.", "Where the asymmetry is near 1, Vzz's sign and axis say little."]}, "run_times": {"this_property": ["r²SCAN single point with electric field gradients, 2 runs (14 atoms, spin-polarised): 23 s (7×7×7 k-mesh) and 48 s (9×9×9 k-mesh) on 16 vCPUs (AMD EPYC).", "r²SCAN single point (14 atoms, 7×7×7 k-mesh, spin-polarised): 33 s on 16 vCPUs (AMD EPYC).", "Together these used 28 vCPU-minutes."]}}